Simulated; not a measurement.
{"formula": "AuAlTe2", "space_group": "Ibam", "property": "Seebeck coefficient against doping and temperature", "of": {"carriers": "holes"}, "method": {"name": "Boltzmann equation at a constant relaxation time, on HSE06's bands with spin–orbit coupling, as our own script fitted them to its levels and r²SCAN's", "program": "The DFT code and BoltzTraP2 26.3.1", "known_error": "In our only tests with gaps over 1 eV in r²SCAN, on three oxides and TiCoSb, whose gaps reach 2.2 eV, it fell short of all 14 measured coefficients, typically by a third."}, "notes": ["BoltzTraP2 interpolated the bands from 136 k-points that symmetry leaves distinct, and misses further points near the edges by about 2 meV.", "Each mass is that of one parabolic band with as many holes and the same conductivity or Seebeck coefficient.", "The values without an axis are for grains of all orientations side by side.", "While one sign of carrier conducts, the coefficient depends on how the relaxation time changes with energy, and not on its length. The second set of values has scattering in proportion to the density of states, which in doped crystals missed measurements by more, nearly always falling short, and sometimes had the wrong sign.", "Doping only moves the Fermi level in the static crystal's bands, which is crude at 10²¹ per cm³. Phonon drag and polarons are left out, and whether the crystal can be so doped or so heated isn't calculated.", "The remaining notes are on the crystal's structure and ground state.", "Without spin–orbit coupling, a narrow gap in r²SCAN+rVV10 of a compound of Sb, Te, Hg or Tl can be too wide as well as too narrow."], "caution": "The crystal's structure or ground state is in some doubt; see the notes after the results.", "structure": {"cell": {"a": 7.119, "b": 9.928, "c": 6.623}, "sites": [["Au", "4c", 0, 0, 0], ["Al", "4b", 0.5, 0, 0.25], ["Te", "8j", 0.2004, 0.3496, 0]], "relaxed_in": "r²SCAN+rVV10", "starting_structure": "a calculated one from the Open Quantum Materials Database"}, "values": {"net_doping_per_cm3": [1e+18, 1e+19, 1e+20, 1e+21], "seebeck_coefficient_microvolt_per_K": {"300 K": [390, 200, 62, 25], "600 K": [482, 287, 121, 48], "900 K": [546, 350, 174, 72]}, "seebeck_coefficient_with_scattering_by_density_of_states_microvolt_per_K": {"300 K": [340, 157, 35, -21], "600 K": [427, 234, 65, -37], "900 K": [477, 281, 98, -34]}, "seebeck_coefficient_by_axis_microvolt_per_K": {"a": {"300 K": [404, 215, 76, 20], "600 K": [508, 313, 146, 43], "900 K": [577, 381, 201, 68]}, "b": {"300 K": [392, 202, 62, 12], "600 K": [482, 287, 118, 25], "900 K": [541, 345, 165, 44]}, "c": {"300 K": [387, 197, 59, 33], "600 K": [478, 283, 117, 60], "900 K": [544, 348, 174, 85]}}, "conductivity_over_relaxation_time_1e18_per_ohm_m_s": {"300 K": [0.081, 0.8, 7.1, 36], "600 K": [0.074, 0.74, 6.6, 34], "900 K": [0.065, 0.64, 5.8, 31]}, "conductivity_over_relaxation_time_by_axis_1e18_per_ohm_m_s": {"a": {"300 K": [0.02, 0.2, 2.3, 18], "600 K": [0.021, 0.22, 2.3, 16], "900 K": [0.021, 0.21, 2.1, 14]}, "b": {"300 K": [0.073, 0.73, 6.6, 29], "600 K": [0.068, 0.68, 6.1, 26], "900 K": [0.059, 0.59, 5.2, 23]}, "c": {"300 K": [0.15, 1.5, 12, 62], "600 K": [0.13, 1.3, 12, 59], "900 K": [0.11, 1.1, 10, 56]}}, "undoped_seebeck_coefficient_microvolt_per_K": {"900 K": -161}, "undoped_seebeck_coefficient_with_scattering_by_density_of_states_microvolt_per_K": {"900 K": -501}, "undoped_seebeck_coefficient_by_axis_microvolt_per_K": {"a": {"900 K": -603}, "b": {"900 K": -12}, "c": {"900 K": 0}}, "undoped_conductivity_over_relaxation_time_1e18_per_ohm_m_s": {"900 K": 0.00075}, "undoped_conductivity_over_relaxation_time_by_axis_1e18_per_ohm_m_s": {"a": {"900 K": 0.00059}, "b": {"900 K": 0.00057}, "c": {"900 K": 0.0011}}, "undoped_carriers_of_each_sign_per_cm3": {"900 K": 4500000000000000.0}, "fermi_level_below_the_valence_band_top_eV": {"300 K": [-0.05, 0.02, 0.16, 0.46], "600 K": [-0.16, -0.04, 0.14, 0.44], "900 K": [-0.3, -0.12, 0.1, 0.41]}, "conductivity_mass_in_electron_masses": {"300 K": [0.35, 0.35, 0.4, 0.77], "600 K": [0.38, 0.38, 0.42, 0.83], "900 K": [0.43, 0.44, 0.49, 0.91]}, "seebeck_mass_in_electron_masses": {"300 K": [0.45, 0.45, 0.45, 0.83], "600 K": [0.46, 0.46, 0.49, 0.81], "900 K": [0.5, 0.51, 0.55, 0.82]}, "highest_power_factor_over_relaxation_time_1e10_W_per_m_K2_s": {"300 K": 3.5, "600 K": 10, "900 K": 19}, "doping_at_that_power_factor_per_cm3": {"300 K": 2e+19, "600 K": 4e+20, "900 K": 3e+20}, "seebeck_coefficient_at_that_power_factor_microvolt_per_K": {"300 K": 137, "600 K": 70, "900 K": 111}, "with_a_coefficient_of_at_least_100_microvolt_per_K": {"highest_power_factor_over_relaxation_time_1e10_W_per_m_K2_s": {"600 K": 9.7}, "doping_at_that_power_factor_per_cm3": {"600 K": 1e+20}, "seebeck_coefficient_at_that_power_factor_microvolt_per_K": {"600 K": 123}}, "gap_of_these_bands_eV": 1.36}, "ground_state": {"method": "r²SCAN+rVV10", "program": "dft", "energy_above_hull_meV_per_atom": 7, "magnetic_order": "none"}, "notes_on_the_results": {"notes": ["The bands are r²SCAN's, corrected by a fit to HSE06's own levels at 40 k-points. Near the edges the fit misses a point that is left out of it by about 5 meV, on average.", "The bands have a gap of 1.36 eV, against a gap of 1.03 eV in r²SCAN with spin–orbit coupling.", "Within 0.3 eV of their top, the valence bands have maxima at the zone-boundary point k = (0, 1, 0) (one valley). Here k is in the reciprocal axes of the conventional cell. Valleys with a barrier of under 15 meV between them count as one.", "The undoped values hang on the gap, and the coefficient above all on the assumption that electrons and holes have the same relaxation time. At 900 K they hold only for a perfect crystal, since a real one's defects can outnumber so few carriers. At 300 and 600 K the gap is too wide for the sums to give them.", "The highest power factor is sought among the dopings of 10¹⁷ to 10²¹ per cm³ that give the coefficient the carriers' own sign, and leave the Fermi level within 0.5 eV of the gap. At 600 K its coefficient is under 100 μV/K in size, so the carriers' own conduction of heat would leave a poor thermoelectric.", "The remaining notes are on the crystal's structure and ground state.", "Learned potentials relaxed some other structures of this formula and put them higher, and DFT didn't calculate them, so one may still be lower."]}, "run_times": {"this_property": ["r²SCAN single point, 2 runs (8 atoms): 8 s (48 k-points) and 13 s (192 k-points) on 4 vCPUs (AMD EPYC).", "r²SCAN single point with band energies, 2 runs (8 atoms, 48 k-points): 8 s (bands at 4 k-points) and 14 s (bands at 70 k-points) on 4 vCPUs (AMD EPYC).", "r²SCAN+SOC single point with band energies, 4 runs (8 atoms, 48 k-points): from 10 s (bands at 9 k-points) to 22 s (bands at 70 k-points) on 16 vCPUs (AMD EPYC), summing to 70 s.", "r²SCAN+SOC single point with band energies, 2 runs (8 atoms, 48 k-points): 17 s (bands at 5 k-points) and 22 s (bands at 6 k-points) on 4 vCPUs (AMD EPYC).", "Gaussian-process model of a hybrid's correction to the bands, 3 runs: 1 to 2 s each on 4 vCPUs (AMD EPYC), summing to 4 s.", "HSE06+SOC single point with band energies, 2 runs (8 atoms, 16 k-points, light settings): 1.7 min (bands at 15 k-points) and 1.9 min (bands at 19 k-points) on 16 vCPUs (AMD EPYC).", "BoltzTraP2, band interpolation and Boltzmann transport (8 atoms, 5 bands, 136 irreducible k-points): 10 s on 4 vCPUs (AMD EPYC).", "BoltzTraP2, band interpolation and search for valleys (8 atoms, 5 bands, 136 irreducible k-points): 7 s on 4 vCPUs (AMD EPYC).", "Together these used 82 vCPU-minutes."]}}